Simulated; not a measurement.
{"formula": "Ge", "space_group": "Fd-3m", "property": "stiffness", "units": {"bulk modulus": "GPa", "isotropic shear modulus": "GPa", "isotropic Young's modulus": "GPa", "elastic constant C₁₁": "GPa", "elastic constant C₁₂": "GPa", "elastic constant C₁₃": "GPa", "elastic constant C₃₃": "GPa", "elastic constant C₄₄": "GPa", "elastic constant C₆₆": "GPa"}, "notes": ["The starting structure is a measured one from the Crystallography Open Database, with 2 atoms in the primitive cell.", "A method without structure_from relaxed the crystal itself. Its time sums all of its runs on this crystal, with any search of magnetic orders. A method with structure_from starts from that ground state, whose runs its time leaves out, and so does one with relaxed_again_from, which then relaxes the crystal by its own method. Runs on elements and free atoms, which many crystals share, are mostly left out too. Machines differ, so like runs' times can differ severalfold. K-points are counted before symmetry."], "calculated": {"learned potentials": [{"method": "PET-MAD, Reuss's bound at 300 K, on a structure that the potential relaxed and DFT didn't", "program": "the learned potential PET-MAD", "relaxed_again_from": "r²SCAN", "calculation": "quasi-harmonic phonons in a learned potential", "values": {"bulk modulus": 58.2}, "details": {"bulk modulus": "and 60.6 at 0 K without vibrations"}, "vCPU_hours": 0.034, "longest_run": "The learned potential PET-MAD, relaxation, and quasi-harmonic phonons in supercells (2-atom unit cell): 19 s on 4 vCPUs (AMD EPYC)"}, {"method": "PET-OMAD, Reuss's bound at 300 K, on a structure that the potential relaxed and DFT didn't", "program": "the learned potential PET-OMAD", "relaxed_again_from": "r²SCAN", "calculation": "quasi-harmonic phonons in a learned potential", "values": {"bulk modulus": 61.4}, "details": {"bulk modulus": "and 63.4 at 0 K without vibrations"}, "vCPU_hours": 0.024, "longest_run": "The learned potential PET-OMAD, relaxation, and quasi-harmonic phonons in supercells (2-atom unit cell): 14 s on 4 vCPUs (AMD EPYC)"}, {"method": "PET-OMat, Reuss's bound at 300 K, on a structure that the potential relaxed and DFT didn't", "program": "the learned potential PET-OMat", "relaxed_again_from": "r²SCAN", "calculation": "quasi-harmonic phonons in a learned potential", "values": {"bulk modulus": 53.4}, "details": {"bulk modulus": "and 55.4 at 0 K without vibrations"}, "vCPU_hours": 0.024, "longest_run": "The learned potential PET-OMat, relaxation, and quasi-harmonic phonons in supercells (2-atom unit cell): 16 s on 4 vCPUs (AMD EPYC)"}], "the local density approximation": [{"method": "LDA", "program": "our DFT code", "structure_from": "LDA", "calculation": "small strains", "values": {"bulk modulus": 71.8, "isotropic shear modulus": 51.3, "isotropic Young's modulus": 124, "isotropic Poisson's ratio": 0.211, "elastic constant C₁₁": 122, "elastic constant C₁₂": 46.9, "elastic constant C₁₃": 46.9, "elastic constant C₃₃": 122, "elastic constant C₄₄": 63.5, "elastic constant C₆₆": 63.5}, "vCPU_hours": 0.4, "longest_run": "Our DFT code, LDA relaxation in a fixed cell for the elastic constants (2 atoms, 21×21×21 k-mesh, 3 steps): 77 s on 16 vCPUs (Intel Xeon)"}], "GGAs": [{"method": "AM05", "program": "VASP 6.6.1", "structure_from": "AM05", "calculation": "small strains", "values": {"bulk modulus": 65.9, "isotropic shear modulus": 49.6, "isotropic Young's modulus": 119, "isotropic Poisson's ratio": 0.199, "elastic constant C₁₁": 115, "elastic constant C₁₂": 41.6, "elastic constant C₁₃": 41.6, "elastic constant C₃₃": 115, "elastic constant C₄₄": 60.9, "elastic constant C₆₆": 60.9}}, {"method": "BLYP", "program": "our DFT code", "structure_from": "BLYP", "calculation": "small strains", "values": {"bulk modulus": 46.9, "isotropic shear modulus": 40.3, "isotropic Young's modulus": 93.9, "isotropic Poisson's ratio": 0.166, "elastic constant C₁₁": 87.8, "elastic constant C₁₂": 26.4, "elastic constant C₁₃": 26.4, "elastic constant C₃₃": 87.8, "elastic constant C₄₄": 48.3, "elastic constant C₆₆": 48.3}, "vCPU_hours": 0.15, "longest_run": "Our DFT code, BLYP relaxation in a fixed cell for the elastic constants (2 atoms, 20×20×20 k-mesh, 3 steps): 25 s on 16 vCPUs (Intel Xeon)"}, {"method": "PBE", "program": "our DFT code", "structure_from": "PBE", "calculation": "small strains", "values": {"bulk modulus": 59.1, "isotropic shear modulus": 45.4, "isotropic Young's modulus": 109, "isotropic Poisson's ratio": 0.194, "elastic constant C₁₁": 104, "elastic constant C₁₂": 36.7, "elastic constant C₁₃": 36.7, "elastic constant C₃₃": 104, "elastic constant C₄₄": 55.6, "elastic constant C₆₆": 55.6}, "vCPU_hours": 0.093, "longest_run": "Our DFT code, PBE relaxation in a fixed cell for the elastic constants (2 atoms, 20×20×20 k-mesh, 3 steps): 12 s on 16 vCPUs (Intel Xeon)"}, {"method": "PBEsol", "program": "our DFT code", "structure_from": "PBEsol", "calculation": "small strains", "values": {"bulk modulus": 67.5, "isotropic shear modulus": 48.5, "isotropic Young's modulus": 117, "isotropic Poisson's ratio": 0.21, "elastic constant C₁₁": 115, "elastic constant C₁₂": 43.9, "elastic constant C₁₃": 43.9, "elastic constant C₃₃": 115, "elastic constant C₄₄": 59.9, "elastic constant C₆₆": 59.9}, "vCPU_hours": 0.084, "longest_run": "Our DFT code, PBEsol relaxation in a fixed cell for the elastic constants (2 atoms, 20×20×20 k-mesh, 3 steps): 11 s on 16 vCPUs (Intel Xeon)"}, {"method": "PBEsol, Reuss's bound at 300 K, on the crystal relaxed again in that", "program": "Our DFT code; the learned potential PET-OMAD; the learned potential PET-MAD; the learned potential PET-OMat", "relaxed_again_from": "r²SCAN", "calculation": "quasi-harmonic phonons", "notes": ["Learned potentials only chose its wavevectors and screened its stability."], "values": {"bulk modulus": 65.1}, "details": {"bulk modulus": "and 67.2 at 0 K without vibrations"}, "vCPU_hours": 0.7, "longest_run": "Our DFT code, PBEsol single point (12 atoms, 5×5×5 k-mesh): 48 s on 4 vCPUs (Intel Xeon)"}, {"method": "revPBE", "program": "our DFT code", "structure_from": "revPBE", "calculation": "small strains", "values": {"bulk modulus": 55.5, "isotropic shear modulus": 44.4, "isotropic Young's modulus": 105, "isotropic Poisson's ratio": 0.184, "elastic constant C₁₁": 99.6, "elastic constant C₁₂": 33.4, "elastic constant C₁₃": 33.4, "elastic constant C₃₃": 99.6, "elastic constant C₄₄": 54.0, "elastic constant C₆₆": 54.0}, "vCPU_hours": 0.16, "longest_run": "Our DFT code, revPBE relaxation in a fixed cell for the elastic constants (2 atoms, 20×20×20 k-mesh, 3 steps): 27 s on 16 vCPUs (Intel Xeon)"}, {"method": "RPBE", "program": "our DFT code", "structure_from": "RPBE", "calculation": "small strains", "values": {"bulk modulus": 54.2, "isotropic shear modulus": 44.0, "isotropic Young's modulus": 104, "isotropic Poisson's ratio": 0.181, "elastic constant C₁₁": 98.0, "elastic constant C₁₂": 32.2, "elastic constant C₁₃": 32.2, "elastic constant C₃₃": 98.0, "elastic constant C₄₄": 53.4, "elastic constant C₆₆": 53.4}, "vCPU_hours": 0.16, "longest_run": "Our DFT code, RPBE relaxation in a fixed cell for the elastic constants (2 atoms, 20×20×20 k-mesh, 3 steps): 28 s on 16 vCPUs (Intel Xeon)"}], "GGAs with dispersion forces": [{"method": "BEEF-vdW", "program": "VASP 6.6.1", "structure_from": "BEEF-vdW", "calculation": "small strains", "values": {"bulk modulus": 55.1, "isotropic shear modulus": 43.9, "isotropic Young's modulus": 104, "isotropic Poisson's ratio": 0.185, "elastic constant C₁₁": 98.5, "elastic constant C₁₂": 33.4, "elastic constant C₁₃": 33.4, "elastic constant C₃₃": 98.5, "elastic constant C₄₄": 53.7, "elastic constant C₆₆": 53.7}}, {"method": "optB86b-vdW", "program": "VASP 6.6.1", "structure_from": "optB86b-vdW", "calculation": "small strains", "values": {"bulk modulus": 63.0, "isotropic shear modulus": 46.8, "isotropic Young's modulus": 113, "isotropic Poisson's ratio": 0.202, "elastic constant C₁₁": 108, "elastic constant C₁₂": 40.2, "elastic constant C₁₃": 40.2, "elastic constant C₃₃": 108, "elastic constant C₄₄": 57.8, "elastic constant C₆₆": 57.8}}, {"method": "optB88-vdW", "program": "VASP 6.6.1", "structure_from": "optB88-vdW", "calculation": "small strains", "values": {"bulk modulus": 59.3, "isotropic shear modulus": 45.1, "isotropic Young's modulus": 108, "isotropic Poisson's ratio": 0.197, "elastic constant C₁₁": 103, "elastic constant C₁₂": 37.3, "elastic constant C₁₃": 37.3, "elastic constant C₃₃": 103, "elastic constant C₄₄": 55.6, "elastic constant C₆₆": 55.6}}, {"method": "PBE+D3", "program": "our DFT code", "structure_from": "PBE+D3", "calculation": "small strains", "values": {"bulk modulus": 63.4, "isotropic shear modulus": 47.8, "isotropic Young's modulus": 115, "isotropic Poisson's ratio": 0.199, "elastic constant C₁₁": 110, "elastic constant C₁₂": 40.4, "elastic constant C₁₃": 40.4, "elastic constant C₃₃": 110, "elastic constant C₄₄": 59.4, "elastic constant C₆₆": 59.4}, "vCPU_hours": 0.058, "longest_run": "Our DFT code, PBE+D3 relaxation in a fixed cell for the elastic constants (2 atoms, 20×20×20 k-mesh, 2 steps): 7 s on 16 vCPUs (AMD EPYC)"}, {"method": "rev-vdW-DF2", "program": "VASP 6.6.1", "structure_from": "rev-vdW-DF2", "calculation": "small strains", "values": {"bulk modulus": 61.3, "isotropic shear modulus": 46.1, "isotropic Young's modulus": 111, "isotropic Poisson's ratio": 0.199, "elastic constant C₁₁": 106, "elastic constant C₁₂": 38.8, "elastic constant C₁₃": 38.8, "elastic constant C₃₃": 106, "elastic constant C₄₄": 56.9, "elastic constant C₆₆": 56.9}}, {"method": "revPBE+D3", "program": "our DFT code", "structure_from": "revPBE+D3", "calculation": "small strains", "values": {"bulk modulus": 64.6, "isotropic shear modulus": 49.0, "isotropic Young's modulus": 117, "isotropic Poisson's ratio": 0.197, "elastic constant C₁₁": 111, "elastic constant C₁₂": 41.2, "elastic constant C₁₃": 41.2, "elastic constant C₃₃": 111, "elastic constant C₄₄": 61.4, "elastic constant C₆₆": 61.4}, "vCPU_hours": 0.093, "longest_run": "Our DFT code, revPBE+D3 relaxation in a fixed cell for the elastic constants (2 atoms, 20×20×20 k-mesh, 2 steps): 13 s on 16 vCPUs (Intel Xeon)"}, {"method": "rVV10", "program": "VASP 6.6.1", "structure_from": "rVV10", "calculation": "small strains", "values": {"bulk modulus": 55.6, "isotropic shear modulus": 41.1, "isotropic Young's modulus": 98.8, "isotropic Poisson's ratio": 0.204, "elastic constant C₁₁": 95.7, "elastic constant C₁₂": 35.5, "elastic constant C₁₃": 35.5, "elastic constant C₃₃": 95.7, "elastic constant C₄₄": 50.6, "elastic constant C₆₆": 50.6}}, {"method": "vdW-DF-cx", "program": "VASP 6.6.1", "structure_from": "vdW-DF-cx", "calculation": "small strains", "values": {"bulk modulus": 66.7, "isotropic shear modulus": 48.1, "isotropic Young's modulus": 116, "isotropic Poisson's ratio": 0.209, "elastic constant C₁₁": 113, "elastic constant C₁₂": 43.4, "elastic constant C₁₃": 43.4, "elastic constant C₃₃": 113, "elastic constant C₄₄": 59.6, "elastic constant C₆₆": 59.6}}, {"method": "vdW-DF2", "program": "VASP 6.6.1", "structure_from": "vdW-DF2", "calculation": "small strains", "values": {"bulk modulus": 42.2, "isotropic shear modulus": 34.2, "isotropic Young's modulus": 80.9, "isotropic Poisson's ratio": 0.181, "elastic constant C₁₁": 76.8, "elastic constant C₁₂": 24.9, "elastic constant C₁₃": 24.9, "elastic constant C₃₃": 76.8, "elastic constant C₄₄": 41.3, "elastic constant C₆₆": 41.3}}, {"method": "vdW-DF3-opt2", "program": "VASP 6.6.1", "structure_from": "vdW-DF3-opt2", "calculation": "small strains", "values": {"bulk modulus": 62.1, "isotropic shear modulus": 46.4, "isotropic Young's modulus": 111, "isotropic Poisson's ratio": 0.201, "elastic constant C₁₁": 107, "elastic constant C₁₂": 39.5, "elastic constant C₁₃": 39.5, "elastic constant C₃₃": 107, "elastic constant C₄₄": 57.2, "elastic constant C₆₆": 57.2}}], "meta-GGAs": [{"method": "LAK", "program": "VASP 6.6.1", "structure_from": "LAK", "calculation": "small strains", "values": {"bulk modulus": 62.5, "isotropic shear modulus": 46.0, "isotropic Young's modulus": 111, "isotropic Poisson's ratio": 0.204, "elastic constant C₁₁": 113, "elastic constant C₁₂": 37.2, "elastic constant C₁₃": 37.2, "elastic constant C₃₃": 113, "elastic constant C₄₄": 52.5, "elastic constant C₆₆": 52.5}}, {"method": "MS2", "program": "VASP 6.6.1", "structure_from": "MS2", "calculation": "small strains", "values": {"bulk modulus": 74.4, "isotropic shear modulus": 54.9, "isotropic Young's modulus": 132, "isotropic Poisson's ratio": 0.204, "elastic constant C₁₁": 128, "elastic constant C₁₂": 47.3, "elastic constant C₁₃": 47.3, "elastic constant C₃₃": 128, "elastic constant C₄₄": 67.3, "elastic constant C₆₆": 67.3}}, {"method": "OFR2", "program": "VASP 6.6.1", "structure_from": "OFR2", "calculation": "small strains", "values": {"bulk modulus": 62.8, "isotropic shear modulus": 54.6, "isotropic Young's modulus": 127, "isotropic Poisson's ratio": 0.163, "elastic constant C₁₁": 117, "elastic constant C₁₂": 35.8, "elastic constant C₁₃": 35.8, "elastic constant C₃₃": 117, "elastic constant C₄₄": 66.7, "elastic constant C₆₆": 66.7}}, {"method": "revTPSS", "program": "VASP 6.6.1", "structure_from": "revTPSS", "calculation": "small strains", "values": {"bulk modulus": 67.7, "isotropic shear modulus": 49.0, "isotropic Young's modulus": 118, "isotropic Poisson's ratio": 0.208, "elastic constant C₁₁": 115, "elastic constant C₁₂": 43.8, "elastic constant C₁₃": 43.8, "elastic constant C₃₃": 115, "elastic constant C₄₄": 60.5, "elastic constant C₆₆": 60.5}}, {"method": "r²SCAN", "program": "our DFT code", "structure_from": "r²SCAN", "calculation": "small strains", "values": {"bulk modulus": 71.5, "isotropic shear modulus": 55.2, "isotropic Young's modulus": 132, "isotropic Poisson's ratio": 0.193, "elastic constant C₁₁": 126, "elastic constant C₁₂": 44.1, "elastic constant C₁₃": 44.1, "elastic constant C₃₃": 126, "elastic constant C₄₄": 67.3, "elastic constant C₆₆": 67.3}, "vCPU_hours": 0.1, "longest_run": "Our DFT code, r²SCAN relaxation in a fixed cell for the elastic constants (2 atoms, 20×20×20 k-mesh, 3 steps): 12 s on 16 vCPUs (Intel Xeon)"}, {"method": "r²SCAN", "program": "VASP 6.6.1", "structure_from": "r²SCAN", "calculation": "small strains", "values": {"bulk modulus": 72.5, "isotropic shear modulus": 55.2, "isotropic Young's modulus": 132, "isotropic Poisson's ratio": 0.196, "elastic constant C₁₁": 127, "elastic constant C₁₂": 45.3, "elastic constant C₁₃": 45.3, "elastic constant C₃₃": 127, "elastic constant C₄₄": 67.6, "elastic constant C₆₆": 67.6}}, {"method": "r²SCAN+D3", "program": "our DFT code", "structure_from": "r²SCAN+D3", "calculation": "small strains", "values": {"bulk modulus": 73.6, "isotropic shear modulus": 56.2, "isotropic Young's modulus": 134, "isotropic Poisson's ratio": 0.196, "elastic constant C₁₁": 129, "elastic constant C₁₂": 45.9, "elastic constant C₁₃": 45.9, "elastic constant C₃₃": 129, "elastic constant C₄₄": 68.7, "elastic constant C₆₆": 68.7}, "vCPU_hours": 0.11, "longest_run": "Our DFT code, r²SCAN+D3 relaxation in a fixed cell for the elastic constants (2 atoms, 21×21×21 k-mesh, 2 steps): 12 s on 16 vCPUs (Intel Xeon)"}, {"method": "r²SCAN+D4", "program": "our DFT code", "structure_from": "r²SCAN+D4", "calculation": "small strains", "values": {"bulk modulus": 73.4, "isotropic shear modulus": 55.9, "isotropic Young's modulus": 134, "isotropic Poisson's ratio": 0.196, "elastic constant C₁₁": 129, "elastic constant C₁₂": 45.8, "elastic constant C₁₃": 45.8, "elastic constant C₃₃": 129, "elastic constant C₄₄": 68.2, "elastic constant C₆₆": 68.2}, "vCPU_hours": 0.28, "longest_run": "Our DFT code, r²SCAN+D4 relaxation in a fixed cell for the elastic constants (2 atoms, 21×21×21 k-mesh, 2 steps): 47 s on 16 vCPUs (Intel Xeon)"}, {"method": "r²SCAN+rVV10", "program": "our DFT code", "structure_from": "r²SCAN+rVV10", "calculation": "small strains", "values": {"bulk modulus": 74.1, "isotropic shear modulus": 55.5, "isotropic Young's modulus": 133, "isotropic Poisson's ratio": 0.201, "elastic constant C₁₁": 129, "elastic constant C₁₂": 46.8, "elastic constant C₁₃": 46.8, "elastic constant C₃₃": 129, "elastic constant C₄₄": 67.9, "elastic constant C₆₆": 67.9}, "vCPU_hours": 0.19, "longest_run": "Our DFT code, r²SCAN+rVV10 relaxation in a fixed cell for the elastic constants (2 atoms, 21×21×21 k-mesh, 2 steps): 33 s on 16 vCPUs (Intel Xeon)"}, {"method": "r²SCAN, Reuss's bound at 300 K", "program": "Our DFT code; the learned potential PET-OMAD; the learned potential PET-MAD; the learned potential PET-OMat", "structure_from": "r²SCAN", "calculation": "quasi-harmonic phonons", "notes": ["Learned potentials only chose its wavevectors and screened its stability."], "values": {"bulk modulus": 69.1}, "details": {"bulk modulus": "and 71.3 at 0 K without vibrations"}, "vCPU_hours": 4.2, "longest_run": "Our DFT code, r²SCAN single point (12 atoms, 200 k-points): 98 s on 16 vCPUs (Intel Xeon)"}, {"method": "SCAN", "program": "VASP 6.6.1", "structure_from": "SCAN", "calculation": "small strains", "values": {"bulk modulus": 72.4, "isotropic shear modulus": 54.1, "isotropic Young's modulus": 130, "isotropic Poisson's ratio": 0.201, "elastic constant C₁₁": 125, "elastic constant C₁₂": 46.1, "elastic constant C₁₃": 46.1, "elastic constant C₃₃": 125, "elastic constant C₄₄": 66.8, "elastic constant C₆₆": 66.8}}], "hybrid functionals": [{"method": "B3LYP", "program": "our DFT code", "structure_from": "B3LYP", "calculation": "small strains in a hybrid", "notes": ["Our DFT code strained the relaxed crystal in B3LYP. Its stresses are corrected for a coarse k-mesh by runs of r²SCAN.", "With unscreened exchange a metal's shear constants may be further off."], "caution": "Some of these results are doubtful; see the notes after them.", "values": {"bulk modulus": 61.2, "isotropic shear modulus": 52.6, "isotropic Young's modulus": 123, "isotropic Poisson's ratio": 0.166, "elastic constant C₁₁": 114, "elastic constant C₁₂": 34.6, "elastic constant C₁₃": 34.6, "elastic constant C₃₃": 114, "elastic constant C₄₄": 63.4, "elastic constant C₆₆": 63.4}, "vCPU_hours": 2.1, "longest_run": "Our DFT code, B3LYP relaxation in a fixed cell for the elastic constants (2 atoms, 1,024 k-points, 4 steps): 3.6 min on 16 vCPUs (AMD EPYC)", "notes_on_the_results": {"notes": ["r²SCAN has next to no gap there, so that correction is rough.", "With 1,331 k-points on the coarse mesh in place of 1,024, the bulk and shear moduli are 61.4 and 53.2 GPa, and single strains' stiffnesses move by up to 2%."]}}, {"method": "HSE06", "program": "our DFT code", "structure_from": "HSE06", "calculation": "small strains in HSE06", "notes": ["Our DFT code strained the relaxed crystal in HSE06. Its stresses are corrected for a coarse k-mesh by runs of r²SCAN."], "values": {"bulk modulus": 73.2, "isotropic shear modulus": 56.1, "isotropic Young's modulus": 134, "isotropic Poisson's ratio": 0.195, "elastic constant C₁₁": 128, "elastic constant C₁₂": 45.5, "elastic constant C₁₃": 45.5, "elastic constant C₃₃": 128, "elastic constant C₄₄": 68.8, "elastic constant C₆₆": 68.8}, "vCPU_hours": 0.6, "longest_run": "Our DFT code, r²SCAN relaxation in a fixed cell for the elastic constants (2 atoms, 20×20×20 k-mesh, 3 steps): 51 s on 16 vCPUs (Intel Xeon)"}, {"method": "HSE06+D3", "program": "our DFT code", "structure_from": "HSE06+D3", "calculation": "small strains in HSE06", "notes": ["Our DFT code strained the relaxed crystal in HSE06+D3. Its stresses are corrected for a coarse k-mesh by runs of r²SCAN+rVV10."], "values": {"bulk modulus": 78.8, "isotropic shear modulus": 58.5, "isotropic Young's modulus": 141, "isotropic Poisson's ratio": 0.202, "elastic constant C₁₁": 135, "elastic constant C₁₂": 50.5, "elastic constant C₁₃": 50.5, "elastic constant C₃₃": 135, "elastic constant C₄₄": 72.6, "elastic constant C₆₆": 72.6}, "vCPU_hours": 0.22, "longest_run": "Our DFT code, HSE06+D3 relaxation in a fixed cell for the elastic constants (2 atoms, 6×6×6 k-mesh, 1 step): 32 s on 16 vCPUs (Intel Xeon)"}, {"method": "HSEsol", "program": "our DFT code", "structure_from": "HSEsol", "calculation": "small strains in a hybrid", "notes": ["Our DFT code strained the relaxed crystal in HSEsol. Its stresses are corrected for a coarse k-mesh by runs of r²SCAN."], "values": {"bulk modulus": 78.1, "isotropic shear modulus": 57.9, "isotropic Young's modulus": 139, "isotropic Poisson's ratio": 0.203, "elastic constant C₁₁": 135, "elastic constant C₁₂": 49.7, "elastic constant C₁₃": 49.7, "elastic constant C₃₃": 135, "elastic constant C₄₄": 71.1, "elastic constant C₆₆": 71.1}, "vCPU_hours": 0.25, "longest_run": "Our DFT code, HSEsol relaxation in a fixed cell for the elastic constants (2 atoms, 6×6×6 k-mesh, 2 steps): 24 s on 16 vCPUs (AMD EPYC)"}, {"method": "PBE0", "program": "our DFT code", "structure_from": "PBE0", "calculation": "small strains in a hybrid", "notes": ["Our DFT code strained the relaxed crystal in PBE0. Its stresses are corrected for a coarse k-mesh by runs of r²SCAN."], "values": {"bulk modulus": 74.3, "isotropic shear modulus": 56.9, "isotropic Young's modulus": 136, "isotropic Poisson's ratio": 0.195, "elastic constant C₁₁": 130, "elastic constant C₁₂": 46.4, "elastic constant C₁₃": 46.4, "elastic constant C₃₃": 130, "elastic constant C₄₄": 69.7, "elastic constant C₆₆": 69.7}, "vCPU_hours": 0.31, "longest_run": "Our DFT code, r²SCAN relaxation in a fixed cell for the elastic constants (2 atoms, 20×20×20 k-mesh, 3 steps): 31 s on 16 vCPUs (AMD EPYC)"}, {"method": "r²SCAN0", "program": "our DFT code", "structure_from": "r²SCAN0", "calculation": "small strains in a hybrid", "notes": ["Our DFT code strained the relaxed crystal in r²SCAN0. Its stresses are corrected for a coarse k-mesh by runs of r²SCAN."], "values": {"bulk modulus": 79.7, "isotropic shear modulus": 61.6, "isotropic Young's modulus": 147, "isotropic Poisson's ratio": 0.193, "elastic constant C₁₁": 140, "elastic constant C₁₂": 49.3, "elastic constant C₁₃": 49.3, "elastic constant C₃₃": 140, "elastic constant C₄₄": 75.3, "elastic constant C₆₆": 75.3}, "vCPU_hours": 0.48, "longest_run": "Our DFT code, r²SCAN0 relaxation in a fixed cell for the elastic constants (2 atoms, 6×6×6 k-mesh, 2 steps): 34 s on 16 vCPUs (AMD EPYC)"}, {"method": "r²SCANh", "program": "our DFT code", "structure_from": "r²SCANh", "calculation": "small strains in a hybrid", "notes": ["Our DFT code strained the relaxed crystal in r²SCANh. Its stresses are corrected for a coarse k-mesh by runs of r²SCAN."], "values": {"bulk modulus": 74.8, "isotropic shear modulus": 58.1, "isotropic Young's modulus": 139, "isotropic Poisson's ratio": 0.192, "elastic constant C₁₁": 132, "elastic constant C₁₂": 46.2, "elastic constant C₁₃": 46.2, "elastic constant C₃₃": 132, "elastic constant C₄₄": 71.1, "elastic constant C₆₆": 71.1}, "vCPU_hours": 0.46, "longest_run": "Our DFT code, r²SCANh relaxation in a fixed cell for the elastic constants (2 atoms, 6×6×6 k-mesh, 2 steps): 41 s on 16 vCPUs (AMD EPYC)"}], "the RPA": [{"method": "RPA", "program": "VASP 6.6.1; our DFT code", "structure_from": "r²SCAN", "calculation": "the RPA on the bulk modulus", "uncertainty_of_the_calculation": {"bulk modulus": 7.6}, "values": {"bulk modulus": 80.0}}], "quantum Monte Carlo and coupled clusters": [{"method": "AFQMC, under hydrostatic pressure", "program": "Our DFT code; VASP 6.6.1", "structure_from": "r²SCAN", "calculation": "AFQMC on the volume", "qualified_as": {"bulk modulus": "in a supercell of 8 atoms, carried to the infinite crystal by the RPA"}, "uncertainty_of_the_calculation": {"bulk modulus": 6.0}, "notes": ["Our DFT code calculated the energy by auxiliary-field quantum Monte Carlo (AFQMC) at 20.65, 22.82 and 25.22 Å³ per atom, in a supercell of 8 atoms at one k-point, with a basis made from PBEsol's orbitals. VASP carried it to the infinite crystal by the random-phase approximation (RPA) on Hartree–Fock orbitals."], "values": {"bulk modulus": 85.5}}]}}